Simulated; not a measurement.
{"formula": "La8Ga2Al", "space_group": "Immm", "property": "Bader charges", "method": {"name": "r²SCAN, with Bader's analysis of the density", "program": "our DFT code", "known_error": "In our tests on over 100 crystals, our DFT code's and VASP's mean charges of an element differed by 0.01 e in the median, and by about 0.3 e at most, in perchlorates, where our DFT code's match a calculation with all the electrons."}, "notes": ["Sites are numbered by element in the order of the structure's list, and are given only where an element's atoms differ by 0.05 e or more.", "A Bader charge is not an oxidation state: in a salt it's usually smaller, and in an alloy it also counts how the atoms share the space.", "Our own script averages the atoms' charges, and gives any maximum of the density on a bond between two like atoms of a non-metal or metalloid to those atoms.", "Electrons between the atoms, as in an electride, count as an atom's unless the density has a maximum there."], "values": {"mean_charges_e": {"La": 0.62, "Ga": -1.66, "Al": -1.63}, "charges_of_unlike_sites_e": {"La1": 0.42, "La2": 0.54, "La3": 0.76}, "mean_basin_volumes_Å3": {"La": 29.7, "Ga": 32.5, "Al": 35.3}}, "structure": {"cell": {"a": 5.029, "b": 8.823, "c": 15.233}, "sites": [["La", "4g", 0, 0.3325, 0], ["La", "4i", 0, 0, 0.1439], ["La", "8l", 0, 0.2262, 0.3451], ["Ga", "4j", 0.5, 0, 0.3052], ["Al", "2b", 0, 0.5, 0.5]], "relaxed_in": "r²SCAN", "starting_structure": "a calculated one from the Alexandria database"}, "ground_state": {"method": "r²SCAN", "program": "our DFT code", "energy_above_hull_meV_per_atom": 76, "magnetic_order": "none"}, "run_times": {"this_property": ["Our DFT code, r²SCAN single point with Bader charges (11 atoms, 300 k-points): 15 s on 16 vCPUs (AMD EPYC)."]}}